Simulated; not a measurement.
{"reaction": "ScCp3 + H2O → ScCp2(OH) + CpH", "what": "Exchange of Cp in tris(cyclopentadienyl)scandium with H2O, in the gas", "ligands": {"Cp": "cyclopentadienyl", "OH": "hydroxo"}, "about": "Each species is calculated as one uncharged molecule in vacuum, in its lowest form found, whatever its form in a real solid, liquid or vapour. Molecules are chosen to fill series, and some have never been made.", "series": ["Exchange of Cp in MCp3 with H2O, in the gas", "Exchange of X in ScX3 with H2O, in the gas", "Exchange of Cp in ScCp3 with a co-reactant, in the gas"], "method": {"program": "The DFT code, in Gaussian basis sets, with all electrons and scalar relativity (X2C).", "structures": "Shapes, conformers and spins were searched with the learned potential OrbMol-v2. The lowest few of each spin were then relaxed in PBE0-D3(BJ), which also gave the harmonic vibrations. That used x2c-TZVPPall on C and H, and the energies' basis on other atoms.", "energies": "Single points on those structures, each with a search for lower electronic states, in x2c-TZVPPall (quadruple zeta from K on) with added diffuse functions, and with no counterpoise correction. Open shells are unrestricted, and so is a singlet where that lowers it. Each species has the spin that is lowest in ωB97M-V, which is the main method. ωB97M(2) is a double hybrid.", "CCSD(T)": "On restricted Hartree–Fock orbitals, in x2c-TZVPPall, plus MP2's change on going to x2c-QZVPPall with added diffuse functions. Hf to Hg instead have cc-pwCVTZ-PP and cc-pwCVQZ-PP, with core potentials. The valence is correlated, with any shells just under it, and the rest is frozen. It isn't extrapolated to a complete basis.", "thermal_terms": "An ideal gas at 1 bar, of rigid rotors with PBE0-D3(BJ)'s unscaled harmonic vibrations. The entropy of modes under about 100 cm⁻¹ is damped by Grimme's formula. Only one conformer counts, so entropies and free energies of floppy molecules are rough. All the methods share these terms, and the spin–orbit shift.", "charges_and_bond_orders": "Intrinsic charges and spin populations come from the DFT code's own form of intrinsic atomic orbitals, and bond orders are Wiberg–Mayer indices in similar orbitals.", "spin_orbit_coupling": "Only degenerate radicals' first-order lowering is counted, from their PBE0 orbitals, or for a free atom from the DFT code's built-in PBE atom."}, "check_against_measurements": "This reaction counts as unchecked, as the check had too few cases like it. On 30 measured exchange enthalpies (nearly all the mean, per ligand, of replacing all of a centre's halides, methyls or hydrides with HF or water), ωB97M-V is off by a mean of 5 kJ/mol (11%), and passes the marks that were set beforehand.", "check_of_the_search": "Of 139 random reactions that were searched again, with 2.5 times the effort and other random starts, 0 of 263 species and 2 of 32 saddles came out over 4 kJ/mol lower. The largest fall in a barrier was 41 kJ/mol (13%). The reaction enthalpies moved by a mean of 0.1 kJ/mol (0.04%). That leaves out 1 whose repeat hadn't ended.", "products_less_reactants": {"enthalpy_at_298_K_kJ_per_mol": {"ωB97M-V": -35.0, "PBE0-D3(BJ)": -31.6, "r²SCAN-D4": -37.8, "ωB97M(2)": -30.8, "CCSD(T)": -34.2}, "agreement": "The 5 values agree on its sign. They span 7 kJ/mol, or 20% of ωB97M-V's.", "its_parts_kJ_per_mol": {"ωB97M-V electronic energy": -30.5, "spin–orbit shift": 0.0, "PBE0-D3(BJ) zero-point energy": -1.3, "heating to 298 K": -3.2}, "PBE0-D3(BJ)_entropy_at_298_K_J_per_mol_K": 60, "ωB97M-V_Gibbs_energy_at_1_bar_kJ_per_mol": {"298 K": -53, "500 K": -65, "700 K": -76}, "D3(BJ)_dispersion's_part_of_PBE0's_value_kJ_per_mol": 20.3}, "barrier": {"path": "One step, in the reactant's spin, in which one molecule of the co-reactant binds to the centre, and passes a hydrogen to the leaving ligand's donor atom. No other mechanism was searched, and one may be faster. Any complex of the two reactants isn't calculated here. Where a Lewis acid meets a base such as NH3 or H2O, the barrier from their complex can be higher by 100 kJ/mol or more.", "search": "It's the lowest found in 32 tries with the learned potential OrbMol-v2, refined in PBE0-D3(BJ). Only the potential's own saddle, which lies close by, was followed downhill to both sides.", "check_against_measurements": "This kind of step is unchecked, as the check had no such case. A check on 9 measured activation energies (of β-hydride elimination from alkyls of B, Al and Ga, and of the decay of SiH4, Si2H6 and GeH4) missed its marks, as only 5 gave a saddle in PBE0. With ωB97M-V added for such saddles, 9 of the same cases give one, and ωB97M-V is off by a mean of 10 kJ/mol (6.3%), and most on Si2H6, whose saddle lies under its products. Its changes between like molecules are 83% off, and too few are clear for a verdict.", "notes": ["The saddle lies below the separate reactants, which first bind to each other."], "from_the_separate_reactants_to_the_saddle_without_tunnelling": {"enthalpy_at_298_K_kJ_per_mol": {"ωB97M-V": -17.8, "PBE0-D3(BJ)": -25.9, "r²SCAN-D4": -36.2, "ωB97M(2)": -14.2, "CCSD(T)": -15.9}, "agreement": "The 5 values agree on its sign. They span 22 kJ/mol, or 123% of ωB97M-V's.", "its_parts_kJ_per_mol": {"ωB97M-V electronic energy": -6.8, "spin–orbit shift": 0.0, "PBE0-D3(BJ) zero-point energy": -5.7, "heating to 298 K": -5.3}, "PBE0-D3(BJ)_entropy_at_298_K_J_per_mol_K": -142, "ωB97M-V_Gibbs_energy_at_1_bar_kJ_per_mol": {"298 K": 25, "500 K": 54, "700 K": 84}, "D3(BJ)_dispersion's_part_of_PBE0's_value_kJ_per_mol": -10.9}, "saddle_in_PBE0-D3(BJ)": {"imaginary_wavenumber_cm⁻¹": 1089, "breaking": [{"bond": "O–H", "length_Å": 1.333, "order": 0.34}, {"bond": "Sc–C", "length_Å": 3.658, "order": 0.02}], "forming": [{"bond": "C–H", "length_Å": 1.333, "order": 0.44}, {"bond": "Sc–O", "length_Å": 2.051, "order": 0.57}], "moving_hydrogen's_intrinsic_charge_e": 0.31, "centre's_intrinsic_charge_e": 1.34, "atoms_Å": "Sc 0.000 0.000 0.000; C 0.277 0.209 2.464; C 0.829 1.371 1.893; C -0.216 2.108 1.305; C -1.418 1.397 1.505; C -1.111 0.227 2.226; H 0.833 -0.570 2.960; H 1.876 1.636 1.889; H -0.119 3.055 0.800; H -2.400 1.703 1.179; H -1.822 -0.524 2.537; C 0.736 -3.494 0.795; C 0.446 -3.818 -0.587; C -0.706 -3.178 -0.948; C -1.226 -2.489 0.201; C -0.406 -2.774 1.279; H 1.391 -4.075 1.432; H 1.092 -4.387 -1.240; H -1.144 -3.163 -1.935; H -2.176 -1.968 0.251; H -0.548 -2.456 2.299; C 0.059 1.740 -1.772; C 0.904 0.705 -2.215; C 0.114 -0.434 -2.455; C -1.224 -0.101 -2.160; C -1.260 1.242 -1.743; H 0.367 2.742 -1.520; H 1.975 0.776 -2.342; H 0.468 -1.401 -2.774; H -2.073 -0.763 -2.242; H -2.140 1.795 -1.454; O 1.712 -1.121 0.140; H 1.356 -2.343 0.537; H 2.194 -1.265 -0.674"}}, "rates": {"method": "Transition-state theory for this one path, with no tunnelling or recrossing, for a free precursor molecule in 100 Pa of the co-reactant. It's capped where the step or its reverse would outrun the collisions of hard spheres 5 Å across. Where the two bind by over about 90 kJ/mol, most of the precursor can be held as their complex, and reacts more slowly than this. It's the forward rate alone, in the high-pressure limit, so a small molecule at a reactor's pressure can be far slower, and a surface far faster. The rates aren't checked against measurements, and an error of 10 kJ/mol changes one 8-fold at 300 °C. The methods share their entropies, whose error can be tenfold too, and isn't in the spread.", "200 °C": {"log10_of_the_rate_per_s": {"ωB97M-V": 4.4, "PBE0-D3(BJ)": 5.3, "r²SCAN-D4": 6.5, "ωB97M(2)": 4.0, "CCSD(T)": 4.2}, "spread_across_methods_in_powers_of_ten": 2.4, "in_ωB97M-V": {"set_by": "the saddle", "ΔH_kJ_per_mol": -18, "log10_of_the_prefactor_of_exp(−ΔH/RT)_per_s": 2.5}}, "300 °C": {"log10_of_the_rate_per_s": {"ωB97M-V": 4.2, "PBE0-D3(BJ)": 4.9, "r²SCAN-D4": 5.8, "ωB97M(2)": 3.8, "CCSD(T)": 4.0}, "spread_across_methods_in_powers_of_ten": 2.0, "in_ωB97M-V": {"set_by": "the saddle", "ΔH_kJ_per_mol": -17, "log10_of_the_prefactor_of_exp(−ΔH/RT)_per_s": 2.6}}, "400 °C": {"log10_of_the_rate_per_s": {"ωB97M-V": 4.0, "PBE0-D3(BJ)": 4.6, "r²SCAN-D4": 5.4, "ωB97M(2)": 3.7, "CCSD(T)": 3.8}, "spread_across_methods_in_powers_of_ten": 1.7, "in_ωB97M-V": {"set_by": "the saddle", "ΔH_kJ_per_mol": -16, "log10_of_the_prefactor_of_exp(−ΔH/RT)_per_s": 2.7}}}, "species": [{"species": "ScCp3", "name": "tris(cyclopentadienyl)scandium", "formula": "C15H15Sc", "spin": "singlet", "starts_relaxed": {"by the learned potential": 32, "by DFT, until clearly higher": 1}, "in_PBE0-D3(BJ)": {"bonds_to_the_centre": [{"ligand": "Cp", "count": 3, "binds": "by 5 of its 5 possible donor atoms", "distances_Å": {"Sc–C": [2.517, 2.517, 2.569, 2.569, 2.638]}, "sum_of_those_bonds'_orders": 0.98, "ligand's_intrinsic_charge_e": -0.44}], "angles_degrees": {"Cp–Sc–Cp": [120]}, "centre's_charge_e": {"intrinsic": 1.33, "Bader": 1.83}, "dipole_moment_D": 0.0, "highest_filled_level_eV": -5.31, "orbital_gap_eV": 3.8, "zero_point_energy_kJ_per_mol": 664.6, "entropy_at_298_K_J_per_mol_K": 475, "strongest_harmonic_infrared_bands_[cm⁻¹,km/mol]": [[308, 135], [808, 490], [818, 105], [930, 18], [1045, 78]], "atoms_Å": "Sc 0.000 0.000 0.000; C 0.573 0.477 2.404; C 1.081 1.593 1.701; C -0.010 2.336 1.226; C -1.188 1.654 1.567; C -0.828 0.514 2.320; H 1.165 -0.263 2.918; H 2.124 1.851 1.591; H 0.049 3.241 0.644; H -2.195 1.967 1.334; H -1.515 -0.192 2.758; C 1.041 -2.256 0.654; C 0.687 -2.315 -0.714; C -0.713 -2.279 -0.800; C -1.227 -2.198 0.514; C -0.144 -2.229 1.405; H 2.046 -2.275 1.049; H 1.378 -2.385 -1.538; H -1.301 -2.315 -1.702; H -2.273 -2.164 0.784; H -0.208 -2.176 2.479; C 0.843 1.783 -1.565; C 1.283 0.574 -2.150; C 0.156 -0.109 -2.631; C -0.985 0.631 -2.287; C -0.558 1.818 -1.649; H 1.479 2.542 -1.140; H 2.311 0.256 -2.249; H 0.162 -1.067 -3.124; H -2.008 0.364 -2.509; H -1.201 2.609 -1.300"}}, {"species": "H2O", "name": "water", "formula": "H2O", "smiles": "O", "spin": "singlet"}, {"species": "ScCp2(OH)", "name": "bis(cyclopentadienyl)(hydroxo)scandium", "formula": "C10H11OSc", "spin": "singlet", "starts_relaxed": {"by the learned potential": 32, "by DFT, until clearly higher": 2}, "in_PBE0-D3(BJ)": {"bonds_to_the_centre": [{"ligand": "Cp", "count": 1, "binds": "by 5 of its 5 possible donor atoms", "distances_Å": {"Sc–C": [2.471, 2.477, 2.478, 2.48, 2.492]}, "sum_of_those_bonds'_orders": 0.99, "ligand's_intrinsic_charge_e": -0.45}, {"ligand": "Cp", "count": 1, "binds": "by 5 of its 5 possible donor atoms", "distances_Å": {"Sc–C": [2.467, 2.471, 2.477, 2.478, 2.503]}, "sum_of_those_bonds'_orders": 0.99, "ligand's_intrinsic_charge_e": -0.44}, {"ligand": "OH", "count": 1, "distances_Å": {"Sc–O": 1.914}, "bond_order": 0.91, "relaxed_force_constant_N_per_m": 253, "ligand's_intrinsic_charge_e": -0.47}], "angles_degrees": {"Cp–Sc–Cp": [135], "Cp–Sc–O": [111, 114]}, "centre's_charge_e": {"intrinsic": 1.36, "Bader": 1.91}, "dipole_moment_D": 1.32, "highest_filled_level_eV": -6.33, "orbital_gap_eV": 5.04, "zero_point_energy_kJ_per_mol": 476.2, "entropy_at_298_K_J_per_mol_K": 450, "strongest_harmonic_infrared_bands_[cm⁻¹,km/mol]": [[384, 83], [426, 80], [450, 197], [804, 328], [1041, 67]], "atoms_Å": "Sc 0.000 0.000 0.000; C 1.802 1.254 -1.135; C 0.583 1.760 -1.642; C -0.085 2.419 -0.593; C 0.709 2.308 0.566; C 1.880 1.598 0.228; H 2.543 0.704 -1.695; H 0.228 1.662 -2.657; H -1.046 2.904 -0.657; H 0.469 2.711 1.540; H 2.688 1.353 0.900; C -0.277 -2.452 0.135; C -0.224 -1.980 1.456; C 1.074 -1.464 1.685; C 1.824 -1.637 0.507; C 0.985 -2.226 -0.460; H -1.147 -2.862 -0.353; H -1.043 -1.982 2.159; H 1.435 -1.038 2.610; H 2.852 -1.343 0.359; H 1.267 -2.484 -1.471; O -1.906 0.043 -0.170; H -2.477 0.753 -0.451"}}, {"species": "CpH", "name": "cyclopentadiene", "formula": "C5H6", "smiles": "C1=CCC=C1", "spin": "singlet"}], "run_times": ["search over shapes, conformers and spins, with the learned potential OrbMol-v2, 4 runs (3 to 31 atoms): 13 to 252 s each on 4 vCPUs (AMD EPYC, Intel Xeon).", "PBE0-D3(BJ) relaxations and vibrations, in the DFT code (31 atoms): 210 s on 16 vCPUs (AMD EPYC).", "single points in four functionals, with PBE0's charges and bond orders, in the DFT code, 2 runs (31 to 34 atoms): 160 to 197 s each on 16 vCPUs (AMD EPYC).", "PBE0-D3(BJ) relaxations and vibrations, in the DFT code, 2 runs (3 to 11 atoms): 7 to 23 s each on 4 vCPUs (AMD EPYC).", "single points in four functionals, with PBE0's charges and bond orders, in the DFT code, 2 runs (3 to 11 atoms): 13 to 40 s each on 4 vCPUs (AMD EPYC).", "PBE0-D3(BJ) relaxations and vibrations, in the DFT code (23 atoms): 243 s on 8 vCPUs (AMD EPYC).", "single points in four functionals, with PBE0's charges and bond orders, in the DFT code (23 atoms): 173 s on 8 vCPUs (AMD EPYC).", "CCSD(T) in a triple-zeta basis, and MP2 in a quadruple-zeta one, in the DFT code (31 atoms): 113 s on one H100.", "CCSD(T) in a triple-zeta basis, and MP2 in a quadruple-zeta one, in the DFT code (3 atoms): 3 s on 4 vCPUs (AMD EPYC).", "CCSD(T) in a triple-zeta basis, and MP2 in a quadruple-zeta one, in the DFT code, 2 runs (23 to 34 atoms): 42 to 162 s each on one H200.", "CCSD(T) in a triple-zeta basis, and MP2 in a quadruple-zeta one, in the DFT code (11 atoms): 24 s on 8 vCPUs (AMD EPYC).", "search for the saddle point, with the learned potential OrbMol-v2 (34 atoms): 1,394 s on 4 vCPUs (AMD EPYC).", "PBE0-D3(BJ) saddle search and vibrations, in the DFT code (34 atoms): 204 s on 16 vCPUs (AMD EPYC)."]}